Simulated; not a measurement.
{"formula": "Ca3Ru2O7", "space_group": "Cmc2_1", "property": "thermal expansion", "method": {"name": "the quasi-harmonic approximation to first order (Grüneisen's relation), by finite displacements in r²SCAN", "program": "The DFT code for the forces and stresses, with our own scripts for the phonons and their sums", "known_error": "In our test of r²SCAN on 24 metals, mostly elements, which left out unsettled results, the mean coefficient near 300 K was typically 10% from the measured one, and nine in ten were within 27%."}, "notes": ["Wavevectors q are in the reciprocal axes of the conventional cell.", "The remaining notes are on the crystal's structure and ground state.", "Without a U, r²SCAN can turn an insulating oxide or halide with moments into a metal.", "r²SCAN can give a metal moments that are too large, or that the real one lacks, and can choose the wrong order."], "caution": "The crystal's structure or ground state is in some doubt; see the notes after the results.", "values": {"mean_linear_expansion_at_300_K_1e-6_per_K": null}, "structure": {"cell": {"a": 19.454, "b": 5.374, "c": 5.548}, "sites": [["Ca", "4a", 0, 0.2338, 0], ["Ca", "8b", 0.1884, 0.2431, 0.1151], ["Ru", "8b", 0.0988, 0.2526, 0.5595], ["O", "4a", 0, 0.338, 0.5803], ["O", "8b", 0.0806, 0.0519, 0.2602], ["O", "8b", 0.1169, 0.4504, 0.8542], ["O", "8b", 0.1987, 0.1794, 0.5382]], "relaxed_in": "r²SCAN", "starting_structure": "a calculated one from the Materials Project"}, "ground_state": {"method": "r²SCAN", "program": "dft", "energy_above_hull_meV_per_atom": 8, "magnetic_order": "ferromagnetic", "kind_of_order_is_decided_in_this_method": false}, "notes_on_the_results": {"notes": ["The expansion isn't settled, since its modes vary too much over the zone: a set of wavevectors and a finer one give mean linear coefficients of 8.2 and 8.0 × 10⁻⁶/K, and differ by up to 2.0 along an axis. The numbers that follow may be far off, and aren't counted as results. The phonons are frozen waves at 4 special wavevectors, in supercells of up to 48 atoms, with the crystal pulled and pushed by up to 0.8%. As a check, a set that samples the zone more coarsely (one special wavevector, in a supercell of 48 atoms) gives a mean coefficient of 8.2 × 10⁻⁶/K and a mean Grüneisen parameter of 1.41, both at 300 K. Along an axis the two sets' coefficients differ by up to 2.0 × 10⁻⁶/K. Both sets were chosen by the learned potential PET-OMat, which gives 9.0 × 10⁻⁶/K for the mean coefficient at 300 K, on a structure that the potential relaxed and DFT didn't.", "At 300 K the mean linear coefficient is 8.0 × 10⁻⁶/K: 14.6 along a, 13.9 along b and −4.5 along c. The mean coefficient is 2.7 at 100 K, 6.2 at 200 K, 8.9 at 400 K, 9.3 at 500 K, 9.8 at 700 K and 10.1 at 1000 K, and averages 9.5 from 300 to 1000 K. By 1300 K its length along an axis has changed by over 1.7%, beyond which this first-order theory isn't trusted. At face value, and if the crystal stays solid, it gives 10.2 at 1300 K. The modes and the stiffness are kept as at 0 K, so above 300 K a real crystal's coefficient usually rises further than these do.", "At 300 K the coefficient is the mean Grüneisen parameter, 1.38, times the heat capacity, 2.78 J/(K cm³), over three times the bulk modulus, 160.2 GPa by Reuss's bound, all at the volume that zero-point motion gives at 0 K. The first two multiply to the thermal pressure coefficient, by which the pressure rises at fixed volume: 3.84 MPa/K. The full quasi-harmonic approximation, which lets the crystal soften as it swells and here, as a simplification, takes each frequency as a straight line in the strain, gives 8.3 × 10⁻⁶/K, which is no surer.", "The lowest third of the modes, at 161 cm⁻¹ on average and with 48% of their kinetic energy on Ca, have a Grüneisen parameter of 1.11, and add 2.5 × 10⁻⁶/K to the mean coefficient. For the middle third (302 cm⁻¹, 58% on O) those are 1.43 and 2.8, and for the highest (495 cm⁻¹, 92% on O) 1.76 and 2.6. In the coarser set of wavevectors the parameters differ from these by up to 0.13, and the frequencies by up to 1%. Modes with a negative Grüneisen parameter cancel 1% of what the rest adds. In the coarser set that share is 0%.", "If the cell were held, the thermal pressure would grow by 5.01 along a, 3.91 along b and 2.69 along c, in MPa/K. The compliances that turn that into strain, at the volume of 0 K, are S₁₁ = 5.27, S₂₂ = 9.72, S₃₃ = 8.70, S₁₂ = −2.00, S₁₃ = −1.49 and S₂₃ = −5.24 per TPa.", "Zero-point motion changes the static crystal's volume by +0.78%, and warming to 300 K by a further +0.38%, which makes 12.22 Å³ per atom. That takes the bulk modulus from the static crystal's 165.3 GPa to 157.9. The heat capacity at 300 K is 20.4 J/(K·mol of atoms) at constant volume, and 20.6 at constant pressure. Of each, 0.2 is the electrons'.", "The calculated modes' frequencies follow, in cm⁻¹ at the volume of 0 K, with each one's Grüneisen parameter under an even pressure in brackets. At the zone-boundary point q = (1, 0, 0), which stands for 25.0% of the zone: 56 (−0.23), 59 (0.12), 65 (0.43), 73 (0.64), 103 (1.97), 136 (1.37), 147 (1.65), 152 (1.47), 154 (1.50), 156 (2.03), 169 (1.73), 172 (0.78), 181 (1.62), 185 (1.55), 192 (1.77), 194 (0.80), 199 (1.54), 201 (1.33), 206 (1.57), 220 (1.61), 221 (1.45), 221 (1.37), 223 (1.46), 226 (1.08), 236 (1.67), 238 (1.87), 250 (1.09), 251 (2.10), 256 (1.32), 264 (1.61), 266 (1.13), 273 (1.58), 275 (0.77), 278 (1.12), 283 (1.41), 297 (2.06), 297 (1.37), 299 (1.45), 300 (1.21), 311 (1.55), 320 (1.25), 324 (1.37), 331 (1.42), 338 (0.97), 352 (1.74), 365 (1.09), 371 (1.08), 378 (1.53), 381 (1.31), 395 (1.21), 397 (0.75), 398 (0.89), 407 (1.29), 415 (1.57), 415 (1.12), 418 (1.86), 425 (1.44), 442 (3.99), 455 (0.97), 475 (2.84), 506 (2.19), 520 (2.17), 523 (2.61), 528 (2.01), 537 (2.41), 539 (2.44), 552 (2.36), 555 (2.10), 563 (2.40), 592 (1.88), 602 (1.78), 614 (1.22). At q = (1, 0, 1/2), which stands for 25.0% of the zone: 2 × 95 (0.43), 2 × 116 (0.23), 2 × 119 (1.51), 2 × 127 (1.14), 2 × 135 (1.11), 2 × 157 (1.41), 2 × 181 (1.38), 2 × 183 (1.47), 2 × 201 (1.87), 2 × 211 (2.00), 2 × 219 (1.39), 2 × 230 (1.36), 2 × 236 (1.30), 2 × 245 (1.18), 2 × 262 (1.57), 2 × 270 (1.89), 2 × 279 (1.69), 2 × 301 (1.40), 2 × 302 (1.49), 2 × 314 (1.21), 2 × 326 (1.13), 2 × 352 (0.97), 2 × 357 (1.38), 2 × 383 (1.39), 2 × 397 (1.10), 2 × 398 (1.32), 2 × 416 (1.64), 2 × 421 (1.24), 2 × 435 (1.16), 2 × 506 (1.96), 2 × 525 (2.61), 2 × 550 (2.43), 2 × 555 (2.13), 2 × 571 (1.56), 2 × 588 (1.90), 2 × 590 (2.20). At q = (1/2, 1/2, 0), which stands for 25.0% of the zone: 66 (−2.55), 90 (−0.43), 113 (0.33), 118 (0.96), 122 (0.65), 122 (1.26), 131 (0.90), 132 (0.56), 143 (1.12), 147 (0.97), 154 (1.48), 159 (1.35), 164 (1.29), 164 (1.76), 189 (1.29), 196 (2.19), 201 (1.61), 201 (1.29), 208 (2.02), 209 (2.10), 216 (1.72), 218 (1.62), 227 (1.54), 229 (1.24), 236 (1.86), 241 (1.70), 250 (1.40), 250 (1.49), 251 (2.07), 255 (1.94), 260 (1.27), 262 (1.54), 274 (1.38), 274 (1.98), 286 (1.61), 288 (1.51), 296 (1.49), 304 (1.10), 326 (0.91), 328 (0.95), 336 (0.88), 344 (1.20), 356 (1.22), 359 (1.27), 359 (1.19), 363 (0.92), 370 (1.07), 371 (1.89), 382 (1.46), 390 (1.34), 397 (1.75), 403 (1.30), 406 (1.51), 417 (1.62), 418 (1.43), 432 (1.32), 438 (1.32), 454 (0.90), 503 (1.94), 505 (2.05), 528 (2.41), 544 (2.43), 547 (2.59), 554 (2.16), 561 (2.41), 564 (2.08), 566 (1.93), 571 (1.74), 583 (1.89), 585 (1.81), 588 (1.83), 602 (2.16). At q = (1/2, 1/2, 1/2), which stands for 25.0% of the zone: 2 × 94 (−0.24), 2 × 103 (−0.63), 2 × 121 (0.28), 2 × 130 (1.06), 2 × 142 (1.25), 2 × 152 (0.29), 2 × 157 (1.14), 2 × 174 (1.22), 2 × 186 (1.05), 2 × 191 (1.17), 2 × 199 (1.63), 2 × 209 (1.47), 2 × 223 (1.56), 2 × 229 (1.50), 2 × 262 (1.88), 2 × 281 (2.09), 2 × 285 (2.03), 2 × 307 (1.38), 2 × 316 (1.39), 2 × 333 (1.01), 2 × 337 (1.43), 2 × 354 (0.99), 2 × 359 (1.55), 2 × 363 (1.47), 2 × 401 (1.24), 2 × 404 (1.32), 2 × 431 (1.32), 2 × 443 (1.27), 2 × 464 (0.99), 2 × 521 (2.59), 2 × 527 (2.23), 2 × 530 (2.30), 2 × 545 (1.65), 2 × 551 (1.95), 2 × 574 (2.26), 2 × 600 (1.83).", "In DFT the crystal has no imaginary mode at the wavevectors that were calculated for these numbers, near the volume that zero-point motion gives it. The electrons are smeared by 0.25 eV, which can hide an instability that comes from states near the Fermi level. The crystal is stable throughout the zone in the learned potential PET-OMat, on a structure that the potential relaxed and DFT didn't. In a metal the axes are much less sure than their mean. Left out are defects, melting and other changes of phase, and any anharmonicity beyond the modes' shift with strain. The spins are held in their order of 0 K at every temperature, so the change of volume as that order is lost, as in Invar, is left out too, as is their heat capacity. Heat's excitation of an ion's low-lying d or f levels isn't calculated, so where such levels are unequally filled the axes can be far off.", "A separate calculation of its harmonic spectrum, by frozen waves, found no imaginary mode at its own wavevectors.", "The remaining notes are on the crystal's structure and ground state.", "Learned potentials relaxed some other structures of this formula and put them higher, and DFT didn't calculate them, so one may still be lower.", "The magnetic order is undecided, since the lowest states are too close to rank with confidence.", "The ground state leaves out spin–orbit coupling, which is strong on Ru, and can change or remove the moments, and with them the order and any gap."]}, "run_times": {"this_property": ["The learned potential PET-OMat, relaxation, and quasi-harmonic phonons in supercells (24-atom unit cell): 4.5 min on 4 vCPUs (Intel Xeon).", "r²SCAN single point, 826 runs (spin-polarised): from 36 s (24 atoms, 189 k-points) to 2.6 min (48 atoms, 54 k-points) on 16 vCPUs (AMD EPYC), summing to 23 h.", "Together these used 374 vCPU-hours."]}}